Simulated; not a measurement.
{"formula": "PdGa", "space_group": "P2_13", "property": "sound speeds, the Debye temperature, and rough estimates of the thermal conductivity", "method": {"name": "Christoffel's equation for sound, starting from the crystal as relaxed in AM05", "program": "VASP 6.6.1", "run_in": "AM05", "by_quantity": ["Debye temperature, longitudinal speed of sound, transverse speed of sound: AM05, from the elastic constants"], "in_general": "The elastic constants, from strained cells in the ground state's own method, give the speeds and the Debye temperature. Cahill's model gives the conductivity of a glass, and Slack's formula a rough one for the crystal, with no scattering calculated and the anharmonicity guessed from Poisson's ratio. In our test on 51 measured crystals, with r²SCAN's elastic constants, Slack's was typically off by a factor of 2.6, either way. The ground state's own program gives the stresses. Our own scripts fit the elastic constants to them, and apply the published formulas."}, "values": {"longitudinal_sound_speed_of_a_polycrystal_in_km/s": 4.87, "shear_sound_speed_of_a_polycrystal_in_km/s": 2.46, "Debye_mean_of_the_sound_speeds_in_km/s": 2.76, "highest_sound_speed_in_any_direction_in_km/s": 4.93, "lowest_sound_speed_in_any_direction_in_km/s": 2.4, "acoustic_impedance_of_a_polycrystal_in_MRayl": 49.2, "Debye_temperature_from_the_elastic_constants_in_K": 337, "least_lattice_thermal_conductivity_at_300_K_by_Cahill's_model_in_W/(m_K)": 0.83, "lattice_thermal_conductivity_at_300_K_by_Slack's_formula_in_W/(m_K)": null}, "structure": {"cell": {"a": 4.873}, "sites": [["Pd", "4a", 0.3574, 0.3574, 0.3574], ["Ga", "4a", 0.6565, 0.6565, 0.6565]], "relaxed_in": "AM05", "starting_structure": "a measured one from the Crystallography Open Database"}, "notes_on_the_results": {"notes": ["Sound, from the elastic constants by VASP's AM05: in a polycrystal 4.87 km/s lengthwise and 2.46 in shear, from a bulk modulus of 158 GPa, a shear modulus of 61.2 GPa and a density of 10.11 g/cm³. Its acoustic impedance is 49.2 MRayl.", "The three waves' speeds in km/s are 4.93, 2.40 and 2.40 along a. Over all directions they range from 2.40 to 4.93.", "Debye temperature: 337 K, from a mean speed of 2.76 km/s, which is over the single crystal's directions and weights the slowest waves most.", "Cahill's model gives 0.83 W/(m K) at 300 K for the conductivity that its lattice would have as a glass, which is roughly the least that it could have.", "In AM05 it is a metal, whose electrons carry and scatter heat, so Slack's estimate is left out."]}, "run_times": {"this_calculation": ["The learned potential PET-OMat, finite-difference Hessian to precondition DFT's relaxation, 2 runs (8 atoms): 12 s each on 4 vCPUs (AMD EPYC).", "VASP, AM05 relaxation in a fixed cell for the elastic constants, 2 runs (8 atoms, 14×14×14 k-mesh, 3 steps): 40 to 61 min each on 16 vCPUs (AMD EPYC).", "Together these used 27 vCPU-hours."]}}